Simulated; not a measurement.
{"formula": "Li4MnU3Se8", "space_group": "R-3m", "property": "electric field gradients and quadrupole couplings", "method": {"name": "r²SCAN", "program": "dft", "known_error": "In our tests on 74 crystals, none a known magnet or with a U, 83 quadrupole couplings lay typically 10% from the measured ones, but small ones can be far off, and in four salts with nearly degenerate d orbitals Fe's Mössbauer splittings were mostly 1.6 to 3 times too large."}, "notes": ["The gradients are for atoms at rest. Vzz is the tensor's principal value of largest size. A coupling is the size of eQVzz/h, for the isotope's tabulated quadrupole moment Q (Stone, IAEA, INDC(NDS)-0833, 2021). A site's number counts its element's sites in the structure's order.", "Spin–orbit coupling is left out, which can move the gradients at and beside U. In our tests it moved some heavy elements' by next to nothing, and Bi's in Bi₂Se₃ by over half.", "The gradients are those of the magnetic state, whose order, uneven filling of the orbitals or slight distortion can give a site a gradient or an asymmetry that the structure's symmetry forbids. Where it makes a site's atoms differ, the largest is given. An NQR line leaves out the hyperfine field of that order, which would split it.", "The remaining notes are on the crystal's structure and ground state.", "A partly filled 5f shell has several states in r²SCAN, and a calculation can end in one that is up to 0.1 eV per atom above the lowest, with another gap and another ranking of the magnetic orders.", "The ground state's moments on uranium are the spins alone, without the orbital moments that spin–orbit coupling brings. The real moments on uranium, and their order, may be quite different, or they may vanish.", "r²SCAN puts the filled 5f levels of uranium too high and the empty ones too low, which can close a gap, and then makes its magnetic order unreliable.", "Without a U, r²SCAN can turn an insulating sulfide or selenide with moments into a metal, as r²SCAN did GaV₄S₈ in our tests, though most such metals had no gap in HSE06 either.", "r²SCAN can give a metal moments that are too large, or that the real one lacks, and can choose the wrong order."], "caution": "Some of these results are doubtful; see the notes after them.", "values": {"sites": {"Li1": {"Vzz_1e21_V_per_m2": 0.01}, "Li2": {"Vzz_1e21_V_per_m2": 0.02}, "Mn": {"Vzz_1e21_V_per_m2": 0.21, "asymmetry": 0.0, "Vzz_axis": "along c", "isotope": "55Mn", "quadrupole_coupling_size_MHz": 1.64, "highest_NQR_line_MHz": 0.491}, "U": {"Vzz_1e21_V_per_m2": null}, "Se1": {"Vzz_1e21_V_per_m2": 0.17, "asymmetry": 0.0}, "Se2": {"Vzz_1e21_V_per_m2": 5.74, "asymmetry": 0.03}}}, "structure": {"cell": {"a": 8.138, "c": 19.512}, "sites": [["Li", "3a", 0, 0, 0], ["Li", "9e", 0.5, 0, 0], ["Mn", "3b", 0, 0, 0.5], ["U", "9d", 0.5, 0, 0.5], ["Se", "6c", 0, 0, 0.2532], ["Se", "18h", 0.1617, 0.8383, 0.5834]], "relaxed_in": "r²SCAN", "starting_structure": "a calculated one from the Alexandria database"}, "ground_state": {"method": "r²SCAN", "program": "dft", "energy_above_hull_meV_per_atom": 8, "magnetic_order": "ferrimagnetic", "kind_of_order_is_decided_in_this_method": false}, "notes_on_the_results": {"notes": ["In 10²¹ V/m², Vzz comes out as +4.64 (asymmetry 0.71) at U. That isn't given as a value, since the f shell may be partly filled, and this calculation can't be relied on for which of its orbitals are filled.", "By Löwdin's projections, Mn's d orbitals hold 5.33 electrons, and dxy + dx²−y² − (dxz + dyz)/2 − dz² is +0.02, with z along the axis of Vzz. These counts move charge from anions to cations, so they compare only between sites with like neighbours, and to about 0.03 electron. A positive imbalance makes Vzz more positive, but uneven p orbitals, which aren't counted, often outweigh it.", "At Li1, Li2, Se1 and Se2, a coarser mesh of k-points may change the gradient by up to a quarter, or by 0.04 × 10²¹ V/m² where it is small.", "At Li1 the asymmetry comes out as 0.00, and 7Li's coupling and highest NQR line as 0.005 and 0.0025 MHz. Only Vzz is given as a value, and it shows only that the gradient is near zero, since in a metal so small a one may be mostly the k-mesh's noise.", "At Li2 the asymmetry comes out as 0.05, and 7Li's coupling and highest NQR line as 0.022 and 0.011 MHz. Only Vzz is given as a value, and it shows only that the gradient is near zero, since in a metal so small a one may be mostly the k-mesh's noise.", "The remaining notes are on the crystal's structure and ground state.", "The magnetic order is undecided, since the lowest states are too close to rank with confidence.", "The Mn ions lie on a symmetry axis and, by a rough count from the net moment, may have their d level partly filled, and no run started from a Jahn–Teller distortion that alternates from ion to ion. So r²SCAN could have missed a gap that needs such a distortion, or an order of the orbitals or charges."]}, "run_times": {"this_property": ["r²SCAN single point with electric field gradients, 2 runs (16 atoms, spin-polarised): 80 s (6×6×6 k-mesh) and 3.4 min (8×8×8 k-mesh) on 16 vCPUs (Intel Xeon).", "r²SCAN single point (16 atoms, 676 k-points, spin-polarised): 3.6 min on 16 vCPUs (Intel Xeon).", "Together these used 2.2 vCPU-hours."]}}